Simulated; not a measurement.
{"formula": "SmAlO3", "space_group": "Pnma", "property": "the electronic and static permittivities, Born charges and optical vibrations at Γ", "method": {"name": "the dielectric response, starting from the crystal as relaxed in revPBE+D3", "program": "our DFT code", "run_in": "revPBE+D3", "as_run": ["Our DFT code calculated the response to a field and the vibrations at Γ by perturbation theory in revPBE+D3, for the relaxed crystal."], "by_quantity": ["birefringence: revPBE+D3, of the electrons alone, at long wavelengths; in size", "refractive index: revPBE+D3, of the electrons alone, at long wavelengths"], "in_general": "Perturbation theory gives the electronic permittivity and, except in most magnets, the Born charges. Where it can't take the ground state's functional, another stands in. Harmonic vibrations give the ions' part. Against measurements, r²SCAN's electronic permittivity was typically 5% off (HSE06's 2%), at worst 31% high or 66% low, and the top frequency 3%. Across 120 crystals, r²SCAN's static permittivity was typically 4% off below 20, and 21% above. Our DFT code gives the electrons' response and force constants. A repeat uses VASP. Our own scripts take slopes where runs give only forces or Berry phases, impose symmetry and sum rules, find the modes, and apply Gonze and Lee's formulas.", "caveats": ["Our PAW files hold the 4f electrons of Sm in the core, as those of a trivalent ion, so its 4f moments and levels are left out unless a method treats that shell by name."]}, "notes": ["Our DFT code calculated the response to a field and the vibrations at Γ by perturbation theory in revPBE+D3, for the relaxed crystal."], "values": {"electronic_permittivity": 4.36, "static_permittivity": 19.2, "refractive_index": 2.089, "birefringence": 0.043, "lowest_optical_vibration_at_Γ_in_cm⁻¹": 85, "highest_vibration_at_Γ_without_the_longitudinal_shift_in_cm⁻¹": 745, "highest_vibration_at_Γ_with_the_longitudinal_shift_in_cm⁻¹": 745}, "structure": {"cell": {"a": 5.306, "b": 7.486, "c": 5.29}, "sites": [["Sm", "4c", 0.032, 0.25, 0.4921], ["Al", "4a", 0, 0, 0], ["O", "4c", 0.4888, 0.25, 0.5704], ["O", "8d", 0.2206, 0.5376, 0.7213]], "relaxed_in": "revPBE+D3", "starting_structure": "a measured one from the Crystallography Open Database"}, "notes_on_the_results": {"notes": ["Electronic permittivity ε∞, with the ions held: 4.37 along a, 4.27 along b and 4.45 along c, with a mean of 4.36. Well below the gap and above the vibrations, the mean gives a refractive index of 2.089, and the birefringence is 0.043.", "Born charges in e, as means over directions: Sm +4.11, Al +2.96, O1 −2.35 (principal values −2.55, −2.38 and −2.13), O2 −2.36.", "Static permittivity, with the ions free and the cell held: 20.8 along a, 18.2 along b and 18.7 along c, with a mean of 19.2. Of the 14.8 that the ions add to the mean, 3.53 comes from the vibration at 196 cm⁻¹ (kinetic energy 49% O, 34% Sm and 17% Al), 3.00 from that at 204 cm⁻¹ (51% O, 32% Sm and 17% Al) and 2.93 from that at 212 cm⁻¹ (49% O, 32% Sm and 19% Al). The lowest vibration that adds 0.1 or more is at 135 cm⁻¹ (90% Sm), and adds 0.32. The polar vibrations' mean frequency, weighted by what each adds and taken over inverse squares, is 233 cm⁻¹.", "Optical vibrations at Γ, without the longitudinal shift, run from 85 to 745 cm⁻¹, and number 57. The lowest one's kinetic energy is 89% Sm and 11% O, and the highest one's 100% O. With the field that a long polar wave brings, the polar vibrations reach 742 cm⁻¹ at most, so the highest frequency is still the 745 of one that isn't polar."]}, "run_times": {"this_calculation": ["Our DFT code, revPBE+D3 DFPT Γ-point phonons, permittivity and Born charges with their ground state (20 atoms, 54 k-points, 96-point k-mesh for the field's response in a reduced basis): 73 s on 16 vCPUs (AMD EPYC)."]}}